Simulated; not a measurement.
{"series": "Permittivity and gap: anatase TiO₂ with 1 M for Ti in 8 formula units, as a (001) film at −2% biaxial strain", "what_changes": "M", "about": "These values are gathered from the members' own records, and the series may have further members that aren't given here. A pair of members is compared in the methods that have both. The methods disagree on it if two put it in opposite orders, each by more than any stated margin, and it's otherwise too close to tell if one is within that margin. Signs are counted likewise. A percentage is null where the mean size is within the margin. Agreement between methods doesn't show that they're right.", "quantities": [{"quantity": "1000 over the static permittivity normal to the film", "methods_and_checks": ["DFT in VASP at 0 K, in small ordered cells, from structures that the learned potential PET-MAD proposed. Each functional has its own relaxations. A ferroelectric cell's permittivity is that of one frozen domain. So a dopant or strain that makes it more polar can lower it here, and yet raise it at room temperature, by bringing the Curie point nearer. No such permittivity has a check against measurements. Of the checks against measurements that bear on such cells, r²SCAN+rVV10 passed 1 and missed 4, as the members' records say. It missed the check of changes with doping and alloying. A doped cell is one arrangement in one shape of cell, either of which can decide the sign of a change."], "members": [{"member": "Hf", "note": "Its own record lists a doubt.", "r²SCAN+rVV10": 40.2, "PBEsol": 38.0, "LDA": 41.5}, {"member": "Si", "note": "Its own record lists a doubt.", "r²SCAN+rVV10": 39.1, "PBEsol": 38.8, "LDA": 42.2}, {"member": "Sn", "note": "Its own record lists a doubt.", "r²SCAN+rVV10": 43.5, "PBEsol": 42.0, "LDA": 45.4}, {"member": "Zr", "note": "Its own record lists a doubt.", "r²SCAN+rVV10": 38.8, "PBEsol": 36.7, "LDA": 40.4}], "agreement": {"margin": 0.5, "all methods": {"on_each_member's_sign": {"agree": 4, "disagree": 0}, "on_each_pair's_order": {"agree": 4, "disagree": 1, "too_close_to_tell": 1}}, "PBEsol against r²SCAN+rVV10": {"on_each_member's_sign": {"agree": 4, "disagree": 0}, "on_each_pair's_order": {"agree": 4, "disagree": 1, "too_close_to_tell": 1}, "mean_difference": -1.53, "mean_absolute_difference_as_percent_of_the_mean_size": 3.8, "mean_absolute_difference_in_changes_between_members_as_percent_of_their_mean_size": 41.4}, "LDA against r²SCAN+rVV10": {"on_each_member's_sign": {"agree": 4, "disagree": 0}, "on_each_pair's_order": {"agree": 4, "disagree": 1, "too_close_to_tell": 1}, "mean_difference": 1.97, "mean_absolute_difference_as_percent_of_the_mean_size": 4.9, "mean_absolute_difference_in_changes_between_members_as_percent_of_their_mean_size": 37.5}}}, {"quantity": "1000 over the mean static permittivity", "methods_and_checks": ["DFT in VASP at 0 K, in small ordered cells, from structures that the learned potential PET-MAD proposed. Each functional has its own relaxations. A ferroelectric cell's permittivity is that of one frozen domain. So a dopant or strain that makes it more polar can lower it here, and yet raise it at room temperature, by bringing the Curie point nearer. No such permittivity has a check against measurements. Of the checks against measurements that bear on such cells, r²SCAN+rVV10 passed 1 and missed 4, as the members' records say. It missed the check of changes with doping and alloying. A doped cell is one arrangement in one shape of cell, either of which can decide the sign of a change."], "members": [{"member": "Hf", "note": "Its own record lists a doubt.", "r²SCAN+rVV10": 28.4, "PBEsol": 26.5, "LDA": 30.3}, {"member": "Si", "note": "Its own record lists a doubt.", "r²SCAN+rVV10": 33.7, "PBEsol": 32.7, "LDA": 36.9}, {"member": "Sn", "note": "Its own record lists a doubt.", "r²SCAN+rVV10": 31.6, "PBEsol": 30.0, "LDA": 33.7}, {"member": "Zr", "note": "Its own record lists a doubt.", "r²SCAN+rVV10": 27.5, "PBEsol": 25.7, "LDA": 29.9}], "agreement": {"margin": 0.5, "all methods": {"on_each_member's_sign": {"agree": 4, "disagree": 0}, "on_each_pair's_order": {"agree": 5, "disagree": 0, "too_close_to_tell": 1}}, "PBEsol against r²SCAN+rVV10": {"on_each_member's_sign": {"agree": 4, "disagree": 0}, "on_each_pair's_order": {"agree": 6, "disagree": 0}, "mean_difference": -1.58, "mean_absolute_difference_as_percent_of_the_mean_size": 5.2, "mean_absolute_difference_in_changes_between_members_as_percent_of_their_mean_size": 13.3}, "LDA against r²SCAN+rVV10": {"on_each_member's_sign": {"agree": 4, "disagree": 0}, "on_each_pair's_order": {"agree": 5, "disagree": 0, "too_close_to_tell": 1}, "mean_difference": 2.4, "mean_absolute_difference_as_percent_of_the_mean_size": 7.9, "mean_absolute_difference_in_changes_between_members_as_percent_of_their_mean_size": 19.3}}}, {"quantity": "the permittivity between fields of ±1 MV/cm normal to the film", "methods_and_checks": ["DFT in VASP at 0 K, in small ordered cells, from structures that the learned potential PET-MAD proposed. Each functional has its own relaxations. Of the checks against measurements that bear on such cells, r²SCAN+rVV10 passed none and missed 1, as the members' records say. A doped cell is one arrangement in one shape of cell, either of which can decide the sign of a change."], "members": [{"member": "Hf", "note": "Its own record lists a doubt.", "r²SCAN+rVV10": 24.9, "PBEsol": 26.4, "LDA": 24.1}, {"member": "Si", "note": "Its own record lists a doubt.", "r²SCAN+rVV10": 26.3, "PBEsol": 25.8, "LDA": 23.7}, {"member": "Sn", "note": "Its own record lists a doubt.", "r²SCAN+rVV10": 23.0, "PBEsol": 23.7, "LDA": 22.1}, {"member": "Zr", "note": "Its own record lists a doubt.", "r²SCAN+rVV10": 25.8, "PBEsol": 27.3, "LDA": 24.7}], "agreement": {"margin": 0.7, "all methods": {"on_each_member's_sign": {"agree": 4, "disagree": 0}, "on_each_pair's_order": {"agree": 3, "disagree": 0, "too_close_to_tell": 3}}, "PBEsol against r²SCAN+rVV10": {"on_each_member's_sign": {"agree": 4, "disagree": 0}, "on_each_pair's_order": {"agree": 4, "disagree": 0, "too_close_to_tell": 2}, "mean_difference": 0.8, "mean_absolute_difference_as_percent_of_the_mean_size": 4.2, "mean_absolute_difference_in_changes_between_members_as_percent_of_their_mean_size": 63.0}, "LDA against r²SCAN+rVV10": {"on_each_member's_sign": {"agree": 4, "disagree": 0}, "on_each_pair's_order": {"agree": 3, "disagree": 0, "too_close_to_tell": 3}, "mean_difference": -1.35, "mean_absolute_difference_as_percent_of_the_mean_size": 5.4, "mean_absolute_difference_in_changes_between_members_as_percent_of_their_mean_size": 51.9}}}, {"quantity": "the gap, in eV", "methods_and_checks": ["DFT in VASP at 0 K, in small ordered cells, from structures that the learned potential PET-MAD proposed. Each functional has its own relaxations, but for the hybrids and any G₀W₀, which are on the r²SCAN+rVV10 structures. Of the checks against measurements that bear on such cells, HSE06 passed 1 and missed none, as the members' records say. A doped cell is one arrangement in one shape of cell, either of which can decide the sign of a change."], "members": [{"member": "Hf", "note": "Its own record lists a doubt.", "r²SCAN+rVV10": 2.78, "PBEsol": 2.37, "LDA": 2.36, "HSE06": 3.93, "dielectric-dependent hybrid": 3.84}, {"member": "Si", "note": "Its own record lists a doubt.", "r²SCAN+rVV10": 2.32, "PBEsol": 1.96, "LDA": 2.05, "HSE06": 3.48, "dielectric-dependent hybrid": 3.39}, {"member": "Sn", "note": "Its own record lists a doubt.", "r²SCAN+rVV10": 2.82, "PBEsol": 2.42, "LDA": 2.42, "HSE06": 3.99, "dielectric-dependent hybrid": 3.9}, {"member": "Zr", "note": "Its own record lists a doubt.", "r²SCAN+rVV10": 2.78, "PBEsol": 2.37, "LDA": 2.36, "HSE06": 3.93, "dielectric-dependent hybrid": 3.81}], "agreement": {"margin": 0.02, "all methods": {"on_each_member's_sign": {"agree": 4, "disagree": 0}, "on_each_pair's_order": {"agree": 5, "disagree": 0, "too_close_to_tell": 1}}, "PBEsol against r²SCAN+rVV10": {"on_each_member's_sign": {"agree": 4, "disagree": 0}, "on_each_pair's_order": {"agree": 5, "disagree": 0, "too_close_to_tell": 1}, "mean_difference": -0.395, "mean_absolute_difference_as_percent_of_the_mean_size": 14.8, "mean_absolute_difference_in_changes_between_members_as_percent_of_their_mean_size": 10.7}, "LDA against r²SCAN+rVV10": {"on_each_member's_sign": {"agree": 4, "disagree": 0}, "on_each_pair's_order": {"agree": 5, "disagree": 0, "too_close_to_tell": 1}, "mean_difference": -0.377, "mean_absolute_difference_as_percent_of_the_mean_size": 14.1, "mean_absolute_difference_in_changes_between_members_as_percent_of_their_mean_size": 31.3}, "HSE06 against r²SCAN+rVV10": {"on_each_member's_sign": {"agree": 4, "disagree": 0}, "on_each_pair's_order": {"agree": 5, "disagree": 0, "too_close_to_tell": 1}, "mean_difference": 1.16, "mean_absolute_difference_as_percent_of_the_mean_size": 43.3, "mean_absolute_difference_in_changes_between_members_as_percent_of_their_mean_size": 4.7}, "dielectric-dependent hybrid against r²SCAN+rVV10": {"on_each_member's_sign": {"agree": 4, "disagree": 0}, "on_each_pair's_order": {"agree": 5, "disagree": 0, "too_close_to_tell": 1}, "mean_difference": 1.06, "mean_absolute_difference_as_percent_of_the_mean_size": 39.6, "mean_absolute_difference_in_changes_between_members_as_percent_of_their_mean_size": 10.7}}}]}